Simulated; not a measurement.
{"formula": "PbCdSnBr6", "space_group": "P4_2nm", "property": "Bader charges", "method": {"name": "r²SCAN+rVV10, with Bader's analysis of the density", "program": "our DFT code", "known_error": "In our tests on over 100 crystals, our DFT code's and VASP's mean charges of an element differed by 0.01 e in the median, and by about 0.3 e at most, in perchlorates, where our DFT code's match a calculation with all the electrons."}, "notes": ["A Bader charge is not an oxidation state: in a salt it's usually smaller, and in an alloy it also counts how the atoms share the space.", "Our own script averages the atoms' charges, and gives any maximum of the density on a bond between two like atoms of a non-metal or metalloid to those atoms.", "The values leave out spin–orbit coupling.", "The remaining notes are on the crystal's structure and ground state.", "Without spin–orbit coupling, the gap in r²SCAN+rVV10 of a halide of Tl or Pb is typically about 10% too narrow.", "With spin–orbit coupling a gap in r²SCAN+rVV10 is usually too narrow, so it needn't be nearer the real one than the gap without."], "structure": {"cell": {"a": 6.869, "c": 13.038}, "sites": [["Pb", "2a", 0, 0, 0], ["Cd", "2a", 0, 0, 0.3335], ["Sn", "2a", 0, 0, 0.6677], ["Br", "4c", 0.1907, 0.1907, 0.4921], ["Br", "4c", 0.1956, 0.1956, 0.1786], ["Br", "4c", 0.2136, 0.2136, 0.8315]], "relaxed_in": "r²SCAN+rVV10", "starting_structure": "a calculated one from the Alexandria database"}, "values": {"mean_charges_e": {"Pb": 1.22, "Cd": 1.11, "Sn": 1.23, "Br": -0.59}, "mean_basin_volumes_Å3": {"Pb": 25.4, "Cd": 17.2, "Sn": 23.5, "Br": 39.9}}, "ground_state": {"method": "r²SCAN+rVV10", "program": "our DFT code", "energy_above_hull_meV_per_atom": 66, "magnetic_order": "none"}, "run_times": {"this_property": ["Our DFT code, r²SCAN+rVV10 single point with Bader charges (18 atoms, 64 k-points): 81 s on 4 vCPUs (Intel Xeon)."]}}